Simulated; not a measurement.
{"formula": "MnSb2", "space_group": "Pnnm", "property": "relaxed structure and formation energy", "method": {"name": "r²SCAN", "program": "dft", "known_error": "On magnetic metals in our tests, it missed measured formation enthalpies by 0.08 eV per atom and volumes by 2% on average. Its competing phases and elements may have used any of our builds. Put on one zero, their energies agreed within 0.13 meV per atom in nine of ten, but about one magnetic run in fifty ended in another state."}, "notes": ["A learned potential took the relaxation's first steps, and DFT finished it. No distortion of lower symmetry was looked for, except any that an order of spins or orbitals brings, so the crystal may be unstable against one.", "The values with spin–orbit coupling rest on a further run, with no atom moved and the spins started along c. All the others leave it out.", "The hull is built from a list of measured and predicted phases of these elements, in the same method. Most of those were relaxed by a learned potential and then loosely by DFT, which in a few left the potential's cell as it was.", "In our tests the cohesive energies of 22 transition metals missed by 0.4 eV per atom on average, and a compound carries its elements' errors in proportion.", "The states at the Fermi level are averaged over about 0.1 eV.", "r²SCAN can give a metal moments that are too large, or that the real one lacks, and can choose the wrong order.", "r²SCAN's large moments on Mn made several metals' volumes over 5% too large in our tests."], "caution": "Some of these results are doubtful; see the notes after them.", "structure": {"cell": {"a": 5.67, "b": 6.761, "c": 3.805}, "sites": [["Mn", "2a", 0, 0, 0], ["Sb", "4g", 0.1945, 0.3669, 0]], "relaxed_in": "r²SCAN", "before_relaxation": {"source": "a calculated one, made by putting other elements into a structure from the Materials Project or the Crystallography Open Database and relaxing it with the learned potential PET-OMat", "space_group": "Pnnm", "cell": {"a": 5.979, "b": 6.593, "c": 3.182}, "sites": [["Mn", "2a", 0, 0, 0], ["Sb", "4g", 0.1938, 0.3566, 0]]}}, "values": {"formation_energy_eV_per_atom": -0.109, "energy_above_hull_meV_per_atom": 48, "cohesive_energy_eV_per_atom": 2.88, "band_gap_eV": 0.0, "states_at_fermi_level_per_eV_per_atom": 0.36, "unenhanced_sommerfeld_coefficient_mJ_per_K2_per_mol_of_atoms": 0.84, "density_g_per_cm3": 6.8, "volume_Å3_per_atom": 24.31, "magnetic_order": "antiferromagnetic", "kind_of_order_is_decided_in_this_method": true, "net_moment_μB_per_formula_unit": 0.0, "formation_energy_with_spin_orbit_eV_per_atom": -0.109, "band_gap_with_spin_orbit_eV": 0.0, "states_at_fermi_level_with_spin_orbit_per_eV_per_atom": 0.36, "dimensions_of_bonding": 3, "is_polar": false, "nearest_neighbours_Å": {"Mn–Sb": 2.71}, "neighbours": {"Mn": "6 Sb (2 at 2.71 and 4 at 2.73 Å) [octahedron]", "Sb": "3 Mn (1 at 2.71 and 2 at 2.73 Å) and 1 Sb at 2.85 Å"}, "shortest_distances_of_other_pairs_Å": {"Mn–Mn": 3.81}, "lowest_mixture_of_other_formulas": [{"formula": "MnSb", "space_group": "P6_3/mmc", "share_of_atoms": 0.667, "formation_energy_eV_per_atom": -0.235, "structure_is_from": "the Materials Project"}, {"formula": "Sb", "share_of_atoms": 0.333}], "energy_above_that_mixture_meV_per_atom": 48}, "notes_on_the_results": {"notes": ["The crystal's relaxation moved far from the starting structure.", "The formation energy is relative to antiferromagnetic δ-Mn (lower in r²SCAN than its usual form) and rhombohedral Sb.", "Another structure of this formula, one built by analogy in space group Pnnm too, with much the same sites, lies 13 meV per atom below the crystal. That structure has a formation energy of −0.122 eV per atom and 24.1 Å³ per atom, and is listed with 12 atoms in its primitive cell. On its own mesh of k-points, that structure's gap is zero in r²SCAN (a full calculation may find another magnetic order, and a gap that differs by about 1 eV).", "A non-collinear magnetic order, of which none was calculated, is likely to be lower."]}, "run_times": {"relaxation_and_ground_state": ["r²SCAN single point, 26 runs (spin-polarised): from 7 s (6 atoms, 320 k-points, light settings) to 69 s (24 atoms, 108 k-points, light settings) on 4 vCPUs, summing to 8.1 min.", "r²SCAN single point, 2 runs (spin-polarised): 6 s (6 atoms, 648 k-points) and 12 s (12 atoms, 160 k-points, light settings) on 16 vCPUs (Intel Xeon).", "r²SCAN single point, 2 runs (spin-polarised): 3 s (12 atoms, 324 k-points) and 3 s (24 atoms, 80 k-points, light settings) on one H100 GPU.", "r²SCAN relaxation, 2 runs (6 atoms, spin-polarised): 29 s (240 k-points, 5 steps) and 32 s (320 k-points, 9 steps) on 4 vCPUs.", "r²SCAN relaxation (12 atoms, 150 k-points, spin-polarised, 6 steps): 22 s on 16 vCPUs (Intel Xeon).", "r²SCAN single point with band energies (12 atoms, 324 k-points, bands at 228 k-points, spin-polarised): 4 s on one H100 GPU.", "r²SCAN single point with density of states (12 atoms, 72 k-points, 576-point k-mesh for the density of states, spin-polarised): 3 s on one H100 GPU.", "r²SCAN+SOC single point with density of states (12 atoms, 72 k-points, 576-point k-mesh for the density of states): 24 s on one H100 GPU.", "Together these used 47 vCPU-minutes and 38 s of an H100."]}}